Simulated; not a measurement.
{"formula": "Ga2O3", "space_group": "C2/m", "property": "relaxed structure and ground state", "method": {"name": "PBEsol", "program": "dft", "in_general": "The crystal is relaxed with density functional theory in a plane-wave PAW code, using PBEsol, a GGA functional, with spin. DFT starts from a learned potential's guess (PET-MAD or PET-OMat) where that lies near the starting structure, and from the starting structure too where the guess goes far. A few collinear magnetic orders are tried wherever a moment survives, and the relaxation keeps the starting symmetry unless such an order lowers it. All this is at 0 K, for perfectly ordered crystals, without zero-point energy, spin–orbit coupling, a Hubbard U or long-range dispersion forces."}, "values": {"volume_Å3_per_atom": 10.56, "density_g_per_cm3": 5.9, "formation_energy_eV_per_atom": -1.932, "band_gap_eV": 2.22, "least_direct_gap_eV": 2.24, "magnetic_order": "none"}, "structure": {"cell": {"a": 12.278, "b": 3.047, "c": 5.811, "beta": 103.72}, "sites": [["Ga", "4i", 0.0905, 0, 0.2953], ["Ga", "4i", 0.3412, 0, 0.1855], ["O", "4i", 0.1653, 0, 0.6095], ["O", "4i", 0.1732, 0, 0.0628], ["O", "4i", 0.4963, 0, 0.7559]], "relaxed_in": "PBEsol", "starting_structure": "a measured one from the Crystallography Open Database", "before_relaxation": {"space_group": "C2/m", "cell": {"a": 12.214, "b": 3.037, "c": 5.798, "beta": 103.83}, "sites": [["Ga", "4i", 0.0905, 0, 0.2946], ["Ga", "4i", 0.3413, 0, 0.186], ["O", "4i", 0.1645, 0, 0.6098], ["O", "4i", 0.1733, 0, 0.0632], ["O", "4i", 0.4959, 0, 0.7566]]}}, "measured": ["Measured at 273 K: a = 12.214 Å, b = 3.037 Å, c = 5.798 Å and β = 103.83° (Åhman et al., Acta Crystallographica C, 1996; COD 2004987). The relaxed volume is 1.1% larger. In the measured cell, the relaxed fractional coordinates put every atom within 0.01 Å of its measured place."], "notes_on_the_results": {"notes": ["Relaxed Ga₂O₃: space group C2/m, 10 atoms in the primitive cell, 10.56 Å³ per atom, 5.90 g/cm³", "Neighbours: Ga1 has 4 O (3 at 1.84 and 1 at 1.87 Å) [GaO₄ tetrahedron, angles 106 to 119°]. Ga2 has 6 O at 1.94 to 2.08 Å [GaO₆ octahedron, angles 81 to 103°]. O1 has 3 Ga (1 at 1.84 and 2 at 1.95 Å). O2 has 4 Ga (1 at 1.87, 1 at 2.02 and 2 at 2.08 Å). O3 has 3 Ga (2 at 1.84 and 1 at 1.94 Å). The shortest Ga–Ga distance is 3.05 Å.", "Formation energy: −1.932 eV per atom, from α-Ga (space group Cmce) and O₂ molecules.", "Magnetism: no moments survive from a start with parallel spins.", "Band gap (PBEsol): 2.22 eV, indirect, from a point near k = (1, 0.1, −0.5) to Γ. The least direct gap is 2.24 eV, at Γ. Here k is in the reciprocal axes of the conventional cell."]}, "run_times": {"this_calculation": ["PBEsol single point, 2 runs (10 atoms): 6 s (405 k-points) and 7 s (96 k-points, spin-polarised) on 4 vCPUs (Intel Xeon).", "PBEsol relaxation (10 atoms, 96 k-points, 6 steps): 17 s on 4 vCPUs (AMD EPYC).", "PBEsol single point with band energies, 3 runs (10 atoms, 96 k-points): from 2 s (bands at 15 k-points) to 9 s (bands at 179 k-points) on 4 vCPUs, summing to 14 s.", "Together these used 2.9 vCPU-minutes."]}}